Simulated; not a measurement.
{"formula": "Ni6InP", "space_group": "R-3m", "property": "magnetic ground state among collinear orders", "method": {"name": "r²SCAN", "program": "dft", "known_error": "On metals of V to Ni other than oxides and halides in our tests, it told rightly whether a magnet has a net moment or is an antiferromagnet in 82 of 96, made strong magnets' net moments 14% too large on average, and gave moments to 13 of 22 that have no magnetic order. Its competing phases and elements may have used any of our builds. Put on one zero, their energies agreed within 0.13 meV per atom in nine of ten, but about one magnetic run in fifty ended in another state."}, "notes": ["The moments are spins alone, and a site's is that within a sphere whose radius is about 0.4 of its atom's shortest bond.", "A label such as Ni1 counts that element's sites, in the structure's order.", "Plain r²SCAN's moments in the antiferromagnetic metals that we tested were about right where the measured ones are large, but 1 to 2 μB too high where those are about 2 μB or less. Plain r²SCAN also gives moments, small or large, to many metals that have no magnetic order."], "caution": "Some of these results are doubtful; see the notes after them.", "values": {"magnetic_order": "antiferromagnetic", "kind_of_order_is_decided_in_this_method": false, "net_moment_μB_per_formula_unit": 0.0, "site_moments_μB": {"Ni1": [0.03, -0.03], "Ni2": [0.3, -0.3], "Ni3": [0.18, -0.18]}, "list_of_orders": [{"order": "the ground state's order (spins opposed in all of the Ni2–Ni3 pairs at 2.70 Å and all of the Ni3–Ni3 pairs at 4.22 Å)", "energy_meV_per_magnetic_atom": -2.5}, {"order": "spins opposed in none of the Ni2–Ni3 pairs at 2.70 Å and all of the Ni3–Ni3 pairs at 4.22 Å", "energy_meV_per_magnetic_atom": -2.4}, {"order": "parallel spins", "energy_meV_per_magnetic_atom": -1.1}, {"order": "no moments", "energy_meV_per_magnetic_atom": 0}]}, "structure": {"cell": {"a": 4.007, "c": 20.027}, "sites": [["Ni", "6c", 0, 0, 0.136], ["Ni", "6c", 0, 0, 0.2593], ["Ni", "6c", 0, 0, 0.3946], ["In", "3a", 0, 0, 0], ["P", "3b", 0, 0, 0.5]], "relaxed_in": "r²SCAN", "starting_structure": "a calculated one from the Alexandria database"}, "ground_state": {"method": "r²SCAN", "program": "dft", "energy_above_hull_meV_per_atom": 114}, "notes_on_the_results": {"notes": ["By their coarse meshes of k-points, the list's energies can be several meV off.", "The magnetic order is undecided, since the lowest states are too close to rank with confidence. One of them has a net moment of 0.5 μB per formula unit, and the values are for another. Spins are parallel out to 2.33 Å, and opposed in all of the Ni2–Ni3 pairs at 2.71 Å and in all of the Ni3–Ni3 pairs at 3.37 Å. The spins form alternating (001) layers, 2.7 to 4.0 Å apart. DFT often gives a metal weak moments that the real one lacks, so this one's may not be real.", "This is the lowest state found from ten collinear starts. The list's distances and energies, per magnetic atom, are from rougher runs with fewer k-points, on the structure relaxed from parallel spins. With the full k-points, and relaxed only where that promised a gain, this state lies 1.0 meV per magnetic atom below parallel spins. The atoms that count as magnetic here are 2/3 of the Ni."]}}